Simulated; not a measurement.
{"material": "amorphous Ge₀.₈Ti₀.₂O₂ on Si", "family": "amorphous insulators on silicon, germanium and other cubic channels", "design": {"channel": "Si", "host": "Ge", "guest": "Ti", "share": 0.2, "nitrogen": 0}, "what": "one cell of amorphous Ge₀.₈Ti₀.₂O₂", "formula": "Ti7Ge28O70", "method": "Quenched from the melt with the learned potential PET-MAD, which also gave the vibrations, and relaxed with its cell in r²SCAN (our DFT code). The gap with vibrations is from one snapshot, so its difference from the gap at rest is noisy. A gap is at Γ. It passes over one filled level for every 20 anions, and up to as many empty ones that are spread over fewer than ten atoms. The optical permittivity is from r²SCAN in VASP.", "check_against_measurements": {"summary": "This method failed its check, against internal photoemission from one group on 12 channels and photoemission from seven groups on silicon. Between channels, a change in the insulator's conduction edge over the channel's valence edge was 0.68 eV off (root mean square), where 0.5 was allowed and predicting no change gives 0.70. A change of insulator was 0.69 eV off for electrons, against 0.64, and 0.87 for holes, against 0.92. Without silica, both were about twice as far off as predicting no change. Against internal photoemission, the conduction edges of insulators other than silica lay 0.5 eV too low on silicon, on average, and 0.5 eV too high on germanium. Barriers for holes were 0.7 eV too high on average, and Al₂O₃'s and HfO₂'s on silicon 0.9 to 2.3 eV too high. Nine of the alloy channels weren't compared, SiGe among them. The channel's gap, which the barrier for electrons subtracts, is unchecked, as are the density, the permittivity and the bonds.", "properties": {}}, "caveats": ["By our own rule, a cell is partly crystallised if its cations' strongest Bragg peak is over half a perfect crystal's. Glassy ones have 0.15 to 0.4 of it, and some lie between.", "The hybrid's gaps of these glasses can miss those of real films by about 2 eV either way. Silica's is 9.9 eV against a measured 8.9 (Afanas'ev and Stesmans, 2000)."], "quench_ps": 14.1, "partly_crystallised": false, "density_g_cm3": 3.277, "optical_permittivity_zz": 2.708, "gap_ev": {"r2scan": 3.986, "hse06": 5.116, "dielectric_dependent_pbe0": 7.128, "dielectric_dependent_pbe0_with_vibrations": 6.673}, "cations": {"Ge": {"anions_around": 4.036, "median_bond_angstrom": 1.748}, "Ti": {"anions_around": 4.571, "median_bond_angstrom": 1.832}}, "largest_force_left_ev_angstrom": 0.026, "structure_from_learned_potential": {"lattice_angstrom": [[12.074, 0.0, 0.0], [0.0, 12.074, 0.0], [0.0, 0.0, 12.074]], "sites_fractional": [["Ge", 0.718, 0.1676, 0.3241], ["O", 0.9479, 0.3167, 0.448], ["O", 0.7481, 0.4794, 0.1748], ["Ge", 0.2732, 0.3247, 0.7021], ["O", 0.9644, 0.7731, 0.4907], ["O", 0.645, 0.4419, 0.9774], ["O", 0.953, 0.9645, 0.6673], ["O", 0.0488, 0.5439, 0.8309], ["O", 0.7393, 0.984, 0.6062], ["O", 0.4024, 0.1356, 0.0298], ["O", 0.617, 0.8227, 0.2376], ["O", 0.2037, 0.341, 0.826], ["O", 0.0619, 0.3779, 0.9998], ["O", 0.525, 0.0929, 0.6365], ["Ti", 0.9932, 0.6422, 0.415], ["Ge", 0.1467, 0.0792, 0.2983], ["Ti", 0.064, 0.4248, 0.5509], ["O", 0.5861, 0.2259, 0.3203], ["Ge", 0.6171, 0.4879, 0.1137], ["Ge", 0.3868, 0.1132, 0.6001], ["O", 0.2625, 0.8696, 0.3715], ["Ge", 0.3654, 0.4103, 0.2034], ["Ge", 0.2245, 0.9415, 0.4886], ["O", 0.5698, 0.6221, 0.1474], ["O", 0.1984, 0.3723, 0.5857], ["O", 0.0623, 0.1951, 0.2749], ["O", 0.7795, 0.0272, 0.8379], ["Ge", 0.4807, 0.0169, 0.0579], ["O", 0.4733, 0.589, 0.6079], ["O", 0.1728, 0.1691, 0.9975], ["O", 0.9925, 0.3654, 0.6684], ["O", 0.1711, 0.0706, 0.4422], ["Ge", 0.0071, 0.8412, 0.6137], ["Ge", 0.7393, 0.4986, 0.6763], ["O", 0.8277, 0.2315, 0.2555], ["Ti", 0.3967, 0.8414, 0.6841], ["O", 0.5286, 0.368, 0.5321], ["O", 0.2626, 0.111, 0.2162], ["O", 0.7075, 0.6403, 0.3402], ["Ge", 0.2813, 0.1841, 0.0929], ["Ge", 0.8038, 0.3156, 0.4925], ["O", 0.3804, 0.3573, 0.336], ["Ge", 0.833, 0.0356, 0.702], ["Ge", 0.7485, 0.5462, 0.4376], ["Ge", 0.9548, 0.2843, 0.2993], ["Ti", 0.4821, 0.2839, 0.4151], ["O", 0.3454, 0.957, 0.7804], ["Ge", 0.1707, 0.8235, 0.2615], ["O", 0.7327, 0.4054, 0.4006], ["O", 0.5015, 0.4099, 0.1526], ["Ti", 0.8918, 0.5247, 0.1806], ["Ge", 0.6919, 0.1131, 0.9171], ["Ge", 0.4079, 0.6519, 0.4963], ["Ge", 0.9116, 0.283, 0.7567], ["O", 0.4788, 0.6744, 0.3711], ["O", 0.9393, 0.5617, 0.0452], ["O", 0.3068, 0.5554, 0.4601], ["O", 0.1734, 0.5912, 0.0185], ["O", 0.8881, 0.5466, 0.4767], ["O", 0.6109, 0.0238, 0.9935], ["O", 0.7539, 0.1832, 0.4667], ["O", 0.3945, 0.3986, 0.7237], ["O", 0.6148, 0.4626, 0.7417], ["O", 0.7848, 0.3684, 0.6239], ["O", 0.5604, 0.9571, 0.4287], ["O", 0.3424, 0.977, 0.5696], ["O", 0.839, 0.5809, 0.7367], ["O", 0.994, 0.7522, 0.7276], ["Ge", 0.5022, 0.4541, 0.6469], ["O", 0.6273, 0.2256, 0.8433], ["O", 0.2895, 0.3274, 0.1139], ["O", 0.1409, 0.6916, 0.3466], ["O", 0.2084, 0.8325, 0.9463], ["O", 0.7153, 0.0322, 0.277], ["O", 0.4922, 0.0127, 0.2021], ["O", 0.0034, 0.2121, 0.8445], ["O", 0.2792, 0.5271, 0.2256], ["O", 0.5424, 0.86, 0.6532], ["O", 0.8213, 0.3696, 0.8354], ["O", 0.9709, 0.4065, 0.2267], ["O", 0.4229, 0.896, 0.0069], ["O", 0.0555, 0.5696, 0.603], ["O", 0.2814, 0.7758, 0.1734], ["Ge", 0.7077, 0.3257, 0.9187], ["Ge", 0.2158, 0.5634, 0.3506], ["O", 0.7595, 0.2146, 0.0031], ["O", 0.0742, 0.7728, 0.1499], ["O", 0.3866, 0.7554, 0.8078], ["O", 0.9279, 0.6338, 0.2822], ["Ge", 0.059, 0.5198, 0.9725], ["O", 0.6847, 0.5736, 0.5633], ["Ge", 0.5865, 0.6887, 0.2762], ["Ge", 0.3372, 0.8661, 0.8936], ["Ti", 0.5954, 0.9739, 0.5751], ["Ge", 0.9817, 0.609, 0.7237], ["O", 0.2987, 0.1828, 0.6886], ["O", 0.3481, 0.7647, 0.5593], ["O", 0.0927, 0.9521, 0.2573], ["O", 0.3951, 0.1794, 0.4721], ["Ge", 0.5919, 0.9547, 0.2882], ["O", 0.8566, 0.1764, 0.6758], ["O", 0.0953, 0.4967, 0.4035], ["Ti", 0.186, 0.7369, 0.0628], ["Ge", 0.1137, 0.2728, 0.9163], ["O", 0.145, 0.8771, 0.5902]]}, "structure_after_r2scan": {"lattice_angstrom": [[12.222, 0.194, 0.174], [0.194, 12.07, -0.196], [0.174, -0.196, 11.991]], "sites_fractional": [["Ge", 0.7274, 0.1634, 0.3234], ["O", 0.9476, 0.3194, 0.4452], ["O", 0.7425, 0.4737, 0.1729], ["Ge", 0.2732, 0.327, 0.7005], ["O", 0.9643, 0.7729, 0.4911], ["O", 0.6448, 0.4483, 0.9724], ["O", 0.9529, 0.967, 0.6642], ["O", 0.0315, 0.5414, 0.8289], ["O", 0.7385, 0.9905, 0.6089], ["O", 0.4057, 0.1365, 0.0282], ["O", 0.6082, 0.8224, 0.241], ["O", 0.2039, 0.3468, 0.8274], ["O", 0.0581, 0.38, 0.9985], ["O", 0.5173, 0.0904, 0.6432], ["Ti", 0.987, 0.6384, 0.4135], ["Ge", 0.1533, 0.0758, 0.2999], ["Ti", 0.0659, 0.4212, 0.5505], ["O", 0.5976, 0.2272, 0.3162], ["Ge", 0.6143, 0.4866, 0.1127], ["Ge", 0.3853, 0.1118, 0.5947], ["O", 0.2638, 0.857, 0.3717], ["Ge", 0.3689, 0.4066, 0.2038], ["Ge", 0.2282, 0.9366, 0.49], ["O", 0.565, 0.6207, 0.1518], ["O", 0.2024, 0.3782, 0.5854], ["O", 0.0746, 0.1973, 0.2788], ["O", 0.7846, 0.0299, 0.8399], ["Ge", 0.485, 0.0197, 0.0601], ["O", 0.4597, 0.5844, 0.6118], ["O", 0.1774, 0.1712, 0.9937], ["O", 0.9958, 0.3592, 0.665], ["O", 0.1829, 0.069, 0.4427], ["Ge", 0.0086, 0.8404, 0.6133], ["Ge", 0.7311, 0.5082, 0.6747], ["O", 0.8409, 0.2148, 0.253], ["Ti", 0.4035, 0.8419, 0.688], ["O", 0.5359, 0.3677, 0.5291], ["O", 0.2635, 0.0986, 0.2067], ["O", 0.7043, 0.645, 0.3402], ["Ge", 0.2808, 0.1817, 0.0912], ["Ge", 0.8043, 0.3217, 0.4906], ["O", 0.3883, 0.3593, 0.3372], ["Ge", 0.833, 0.0401, 0.7015], ["Ge", 0.7443, 0.5517, 0.4372], ["Ge", 0.9582, 0.2802, 0.2968], ["Ti", 0.489, 0.2831, 0.4125], ["O", 0.3467, 0.9573, 0.7866], ["Ge", 0.17, 0.8171, 0.2626], ["O", 0.7376, 0.41, 0.3967], ["O", 0.5009, 0.4066, 0.1442], ["Ti", 0.8843, 0.5187, 0.1808], ["Ge", 0.6927, 0.1168, 0.9201], ["Ge", 0.4003, 0.6488, 0.5003], ["Ge", 0.9187, 0.2815, 0.7578], ["O", 0.4766, 0.6664, 0.3764], ["O", 0.9333, 0.5633, 0.0487], ["O", 0.2964, 0.5614, 0.4628], ["O", 0.1663, 0.5898, 0.0071], ["O", 0.8794, 0.556, 0.4801], ["O", 0.6129, 0.0259, 0.9917], ["O", 0.7579, 0.1885, 0.4664], ["O", 0.3968, 0.3899, 0.7221], ["O", 0.6099, 0.4672, 0.7413], ["O", 0.7873, 0.3786, 0.6235], ["O", 0.5606, 0.9663, 0.4318], ["O", 0.3429, 0.9754, 0.5689], ["O", 0.827, 0.5898, 0.7378], ["O", 0.9891, 0.754, 0.7273], ["Ge", 0.5007, 0.4521, 0.6478], ["O", 0.6348, 0.2273, 0.8408], ["O", 0.288, 0.3231, 0.1224], ["O", 0.1337, 0.6896, 0.3429], ["O", 0.2153, 0.8348, 0.9491], ["O", 0.7201, 0.0255, 0.279], ["O", 0.4992, 0.0216, 0.2048], ["O", 0.0126, 0.2107, 0.84], ["O", 0.2814, 0.5249, 0.226], ["O", 0.5466, 0.857, 0.648], ["O", 0.8273, 0.3689, 0.8402], ["O", 0.9655, 0.4004, 0.2231], ["O", 0.4272, 0.8985, 0.012], ["O", 0.0443, 0.5656, 0.6027], ["O", 0.2789, 0.7638, 0.1699], ["Ge", 0.7107, 0.3278, 0.917], ["Ge", 0.2118, 0.5631, 0.3506], ["O", 0.7533, 0.22, 0.008], ["O", 0.0743, 0.7749, 0.1489], ["O", 0.4007, 0.7569, 0.8108], ["O", 0.9223, 0.6286, 0.2821], ["Ge", 0.0516, 0.5207, 0.9697], ["O", 0.6742, 0.5799, 0.5634], ["Ge", 0.582, 0.6897, 0.2806], ["Ge", 0.3436, 0.8677, 0.8996], ["Ti", 0.5973, 0.9749, 0.5787], ["Ge", 0.9689, 0.6118, 0.7246], ["O", 0.2908, 0.1836, 0.6814], ["O", 0.3455, 0.7672, 0.5662], ["O", 0.0956, 0.9499, 0.2658], ["O", 0.4052, 0.1789, 0.4697], ["Ge", 0.594, 0.9588, 0.2901], ["O", 0.8577, 0.1792, 0.6772], ["O", 0.0933, 0.4959, 0.4015], ["Ti", 0.1849, 0.7344, 0.058], ["Ge", 0.1167, 0.2733, 0.9141], ["O", 0.1439, 0.8768, 0.5894]]}, "run_times": ["r²SCAN and HSE06 on the channel's crystal in our DFT code (8 atoms): 26 s on 16 vCPUs (Intel Xeon).", "melt, quench and vibrations of the glass with PET-MAD, 6 runs (105 atoms): 831 to 1,770 s each on 4 vCPUs (Intel Xeon).", "r²SCAN relaxation of the glass in our DFT code, 6 runs (105 atoms): 227 to 705 s each on 16 vCPUs (Intel Xeon).", "levels of the glass in our DFT code, once with HSE06 and twice with dielectric-dependent PBE0, 6 runs (105 atoms): 500 to 830 s each on 16 vCPUs (AMD EPYC, Intel Xeon).", "melt and quench of the insulator on the channel with PET-MAD, 10 runs (224 atoms): 664 to 1,616 s each on 16 vCPUs (AMD EPYC, Intel Xeon).", "r²SCAN relaxation of the stack in our DFT code, 10 runs (224 atoms): 212 to 462 s each on 16 vCPUs (Intel Xeon)."]}